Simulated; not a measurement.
{"formula": "La2AgBi4", "space_group": "P-4m2", "property": "optical response and colour of a metal", "method": {"name": "r²SCAN+rVV10", "program": "dft", "known_error": "In our tests on 21 metals, its reflectance near 633 nm missed the measured one by 4 percentage points in the median, but by 19 to 28 in copper, TiN and AuAl₂, and in an earlier test by 38 in VN."}, "notes": ["The spectrum is that of independent particles, without local fields or spin–orbit coupling. The free electrons' damping isn't calculated, but taken as 0.1 eV. The transitions between bands are smeared by 0.1 eV, and their lifetimes, which would smooth peaks and dips, are left out.", "A reflectance is a flat surface's at normal incidence, and the colour is that of its mirror reflection in daylight. They and ε are means over polarisations. The film is free-standing and has that mean ε, and the sunlight is AM1.5G. The sphere is far smaller than the wavelength, and a value for a range is a mean over photon energy. The dip is the lowest clear local minimum from 390 to 750 nm, and its place is only rough.", "r²SCAN+rVV10 misplaces the f levels of La, so the transitions from or to them are unreliable.", "The lowest plasmon is taken as the first energy at which ε₁ rises through zero with an ε₂ under 2, or under 5 if that zero is sharp. The strongest peak of energy loss can lie far higher. Over 8 eV ε₁ often grazes zero, so the plasmon can be many eV wide, and another zero could have counted. Its energy hasn't been tested against measurement."], "values": {"unscreened_plasma_energy_of_free_electrons_eV": 4.6, "least_unscreened_plasma_energy_over_polarisations_eV": 2.27, "polarisation_of_plasmon_and_onset": "across c", "lowest_plasmon_eV": 12.59, "interband_onset_eV": null, "reflectance_percent": {"450 nm": 44, "550 nm": 42, "633 nm": 42, "650 nm": 41}, "permittivity_at_633_nm": {"ε1": 3.7, "ε2": 11}, "dip_in_reflectance": {"wavelength_nm": 660, "reflectance_percent": 41}, "interband_ε2": {"0.5 eV": 52, "0.75 eV": 32, "1 eV": 21, "1.25 eV": 14, "1.5 eV": 10, "2 eV": 11, "3 eV": 15, "5 eV": 7.6}, "colour_CIELAB": {"L*": 71, "a*": 0, "b*": -2, "C*": 2}, "sunlight_absorbed_by_an_opaque_piece_percent": 44, "daylight_through_a_10_nm_film_percent": 34, "width_of_hyperbolic_range_eV": 0.0, "absorption_of_a_small_sphere_in_water_um2_per_um3": {"400 to 700 nm": 16, "700 to 1350 nm": 8.2}, "mean_interband_ε2_from_800_to_2500_nm": 23}, "structure": {"cell": {"a": 4.637, "c": 10.032}, "sites": [["La", "2g", 0, 0.5, 0.2356], ["Ag", "1a", 0, 0, 0], ["Bi", "1c", 0.5, 0.5, 0.5], ["Bi", "1d", 0, 0, 0.5], ["Bi", "2g", 0, 0.5, 0.8403]], "relaxed_in": "r²SCAN+rVV10", "starting_structure": "a calculated one from the Alexandria database"}, "ground_state": {"method": "r²SCAN+rVV10", "program": "dft", "energy_above_hull_meV_per_atom": 53, "magnetic_order": "none"}, "notes_on_the_results": {"notes": ["The free electrons' plasma energy is 4.60 eV (5.4 across c and 2.3 along c). The plasmon is given for light polarised across c, where the crystal conducts best. That polarisation's ε₁ first rises through zero at 1.91 eV, but with an ε₂ of 10 that is too damped to count as a plasmon. The lowest zero that is sharp, or has little loss, is the plasmon at 12.59 eV.", "Up to 8 eV, the mean ε₂ of the transitions between bands has local peaks of 15 at 2.9 eV and 4.2 at 6.7 eV. For light polarised across c, the ε₂ of the transitions between bands is already over 1 at 0.3 eV, the lowest energy that is looked at, so no onset is given. A clear window, in which it stays under 1 just above the plasmon, is looked for only where the plasmon lies under 5 eV.", "Between 0.5 and 5 eV, a small sphere of it in water absorbs with its most prominent peak at 1.70 eV, where its cross-section for each volume is 17 μm² per μm³ and ε is −3.7 + 8.6i for the polarisation that absorbs most. By 5 eV that cross-section has risen further, to 69. The sphere's plasmon needs ε₁ near −3.5 and a small ε₂.", "From 0.38 eV to 1.90 eV, ε₁ is negative for one polarisation and positive for another, and that is the widest of several such stretches. But to count as hyperbolic it has to be larger in size than ε₂ in both, and no such range is 0.05 eV wide. Within that stretch it comes nearest at 0.64 eV, where ε is −85 + 52i across c and 18 + 30i along c."]}, "run_times": {"this_property": ["r²SCAN+rVV10 single point with independent-particle optics (7 atoms, 294 k-points, 147-point k-mesh for the optics, 135 bands, k·p interpolation between the k-points): 1.7 min on 4 vCPUs (AMD EPYC)."]}}